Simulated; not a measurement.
{"formula": "Dy2O3", "space_group": "Ia-3", "property": "relaxed structure and ground state", "method": {"name": "r²SCAN+D4", "program": "our DFT code", "in_general": "The crystal is relaxed with density functional theory in our DFT code, a plane-wave PAW code, using r²SCAN+D4, with spin. That is r²SCAN, a meta-GGA functional, with the D4 correction for dispersion forces. DFT starts from a learned potential's guess (PET-MAD or PET-OMat) where that lies near the starting structure, and from the starting structure too where the guess goes far. A few collinear magnetic orders are tried wherever a moment survives, and the relaxation keeps the starting symmetry unless such an order lowers it. All this is at 0 K, for perfectly ordered crystals, without zero-point energy, spin–orbit coupling or a Hubbard U. D4 adds an attraction between pairs of atoms, whose strength goes by their elements, their numbers of neighbours and their estimated charges, and a term for triples. For many elements the pairs' strength can change abruptly with the number of neighbours, which put steps of up to 40 meV per atom in the energies of their measured crystals as we scaled the cells. Such steps turned up with Be, Na, Mg, K, Ca, Cr, Mn, Fe, Co, Ni, Rb, Sr, Tc, Ru, Pd, In, Sn, Cs, Ba, Eu, Re, Os, Tl and Pb, though seldom with some of them. Smaller ones, of up to about 7 meV per atom, also turned up with some of the other elements, most often Mo and W.", "caveats": ["Holding 4f in the core leaves false steps in formation energy. Beyond La's own error against measurement, our sesquioxides in plain r²SCAN are bound too weakly by 0.4 eV for each Pr, 0.25 for Nd and 0.1 for Sm, and too strongly by up to 0.1 for Tb to Er and 0.2 for Tm.", "The steps are smaller in alloys. The energy above competing phases mostly cancels these steps. A frozen 4f shell overstates the lanthanides' contraction. In our r²SCAN tests against measured cells, insulators' volumes were typically 2% too large with Pr or Nd and 1 to 2% too small with Dy to Tm, against 0.5% too large with Y, La or Lu.", "Our PAW files hold the 4f electrons of Dy in the core, as those of a trivalent ion, so its 4f moments and levels are left out unless a method treats that shell by name."]}, "notes": ["Dy is calculated as trivalent, with its 4f electrons held in the core, so their moment and levels are left out. Its PAW file is pslibrary's, regenerated by Quantum ESPRESSO 7.5's atomic code with an added f projector that was set by agreement with VASP.", "Holding 4f in the core leaves false steps in formation energy. Beyond La's own error against measurement, our sesquioxides in plain r²SCAN are bound too weakly by 0.4 eV for each Pr, 0.25 for Nd and 0.1 for Sm, and too strongly by up to 0.1 for Tb to Er and 0.2 for Tm. Gd's and Lu's, with 4f in the valence, are 0.15 and 0.2 too weak on that scale. The steps are smaller in alloys. The energy above competing phases mostly cancels these steps. A frozen 4f shell overstates the lanthanides' contraction. In our r²SCAN tests against measured cells, insulators' volumes were typically 2% too large with Pr or Nd and 1 to 2% too small with Dy to Tm, against 0.5% too large with Y, La or Lu."], "structure": {"cell": {"a": 10.576}, "sites": [["Dy", "8a", 0, 0, 0], ["Dy", "24d", 0.2824, 0, 0.25], ["O", "48e", 0.0986, 0.1411, 0.6295]], "relaxed_in": "r²SCAN+D4", "starting_structure": "a calculated one from the Materials Project", "before_relaxation": {"space_group": "Ia-3", "cell": {"a": 10.665}, "sites": [["Dy", "8a", 0, 0, 0], ["Dy", "24d", 0.2821, 0, 0.25], ["O", "48e", 0.0989, 0.1411, 0.6293]]}}, "values": {"volume_Å3_per_atom": 14.79, "density_g_per_cm3": 8.38, "formation_energy_eV_per_atom": -3.957, "band_gap_eV": 4.52, "least_direct_gap_eV": 4.55, "magnetic_order_without_4f_moments": "none"}, "notes_on_the_results": {"notes": ["Relaxed Dy₂O₃: space group Ia-3, 40 atoms in the primitive cell, 14.79 Å³ per atom, 8.38 g/cm³", "Neighbours: Dy1 has 6 O at 2.28 Å [DyO₆ octahedron, angles 80 to 100°]. Dy2 has 6 O (2 at 2.24, 2 at 2.26 and 2 at 2.33 Å). O has 4 Dy at 2.24 to 2.33 Å. The shortest Dy–Dy distance is 3.51 Å.", "Formation energy: −3.957 eV per atom, from hcp Dy (space group P6_3/mmc, with weak ferromagnetic 5d moments in r²SCAN+D4) and O₂ molecules.", "Magnetism: no moments survive from a start with parallel spins. Dy's 4f moment is left out, since its 4f electrons are held in the core.", "Band gap (r²SCAN+D4): 4.52 eV, indirect, from a point near k = (0.5, 0, 0) to Γ. At their nearest, the two edges' k-points lie 0.30 Å⁻¹ apart. The least direct gap is 4.55 eV, at Γ. Here k is in the reciprocal axes of the conventional cell."]}, "run_times": {"this_calculation": ["The learned potential PET-OMat, first guess at the structure, which DFT may not use (40 atoms): 10 s on 4 vCPUs (Intel Xeon).", "Our DFT code, r²SCAN+D4 single point, 2 runs (40 atoms): 5 s (4×4×4 k-mesh) and 6 s (3×3×3 k-mesh, spin-polarised) on 16 vCPUs (AMD EPYC).", "Our DFT code, r²SCAN+D4 relaxation (40 atoms, 3×3×3 k-mesh, 6 steps): 8 s on 16 vCPUs (AMD EPYC).", "Our DFT code, r²SCAN+D4 single point with band energies, 2 runs (40 atoms, 3×3×3 k-mesh): 9 s (bands at 12 k-points) and 10 s (bands at 26 k-points) on 16 vCPUs (AMD EPYC).", "Together these used 11 vCPU-minutes."]}}